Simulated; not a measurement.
{"formula": "Co7Pt3", "space_group": "C2/m", "property": "magnetic moments under pressure", "method": {"name": "r²SCAN, from cells of slightly less and more volume with the shape and atoms relaxed, at 0 K", "program": "dft", "known_error": "In our tests of r²SCAN on three strongly magnetic metals, the net moment's fall with pressure was within 12% of the measured one in two of them, but three times too small in YFe₂, and in 29 crystals whose d ln m/d ln V was 1 or more, another meta-GGA found no magnetic order in half, and typically differed by a factor of two in the rest."}, "notes": ["The values leave out spin–orbit coupling.", "The remaining notes are on the crystal's structure and ground state.", "r²SCAN puts the magnetic metals Cr, Fe and Co too low in energy beside many of their compounds, so one that has been made can seem unstable, most of all where that element is among its competing phases.", "r²SCAN can give a metal moments that are too large, or that the real one lacks, and can choose the wrong order."], "structure": {"cell": {"a": 13.283, "b": 3.695, "c": 5.198, "beta": 102.73}, "sites": [["Co", "2a", 0, 0, 0], ["Co", "4i", 0.2, 0, 0.5956], ["Co", "4i", 0.4005, 0, 0.6997], ["Co", "4i", 0.4052, 0, 0.1948], ["Pt", "2c", 0, 0, 0.5], ["Pt", "4i", 0.1969, 0, 0.1068]], "relaxed_in": "r²SCAN", "starting_structure": "a calculated one from the Alexandria database"}, "values": {"log_moment_slope_with_log_volume": 0.34, "hydrostatic_bulk_modulus_GPa": 212}, "ground_state": {"method": "r²SCAN", "program": "dft", "energy_above_hull_meV_per_atom": 41, "magnetic_order": "ferromagnetic"}, "notes_on_the_results": {"notes": ["With 2% less and more volume (steps of 0.02 in ln V), and the shape and atoms relaxed, in the same magnetic order, the pressure changes by +4.45 and −4.04 GPa, which is a bulk modulus of 212 GPa. Each 1% of volume changes a by 0.36%, b by 0.33% and c by 0.33%, and the angles too.", "The integral of the spin density's size, which is 1.69 μB per atom, changes by −0.68% when squeezed and by +0.67% when stretched, so d ln m/d ln V is 0.34. The net moment changes by −0.099 and +0.101 μB per formula unit."]}, "run_times": {"this_property": ["r²SCAN relaxation in a fixed cell, 9 runs (10 atoms, 768 k-points, spin-polarised): from 51 s (2 steps) to 77 s (3 steps) on 16 vCPUs (AMD EPYC), summing to 9.4 min."]}}